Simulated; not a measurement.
{"formula": "La2PdSb2", "space_group": "P6_3mc", "property": "surface energy and work function", "of": {"face": "(1 0 -1 0)", "termination": "La (out of La2Sb), with half a plane of Pd2Sb2 at 1.33 Å, LaSb (out of La2Sb) at 2.67 Å and La2Sb at 4.00 Å beneath it as cut"}, "method": {"name": "r²SCAN+rVV10 on a slab", "program": "dft", "known_error": "In our r²SCAN tests, work functions were 0.2 eV too low on average and up to 0.7 (37 faces of 16 crystals), and five elements' mean surface energies within 21% of measurement; compounds' are untested."}, "notes": ["The surface stress is rough: in our test on one face of a metal, it went from 0.8 to 1.9 N/m with the mesh and the thickness.", "The cut isn't flat, but goes round some atoms.", "The cut breaks 13.8 La–Sb (3.26 to 3.38 Å), 8.3 La–Pd (3.31 to 3.40 Å) and 2.8 Pd–Sb (2.67 Å) bonds per nm², for the two new faces together.", "The slab is bare and stoichiometric. A learned potential (PET-OMat) chose its cut and starting positions, from which r²SCAN+rVV10 relaxed it. A reconstruction may have been missed, and no other thickness was tried.", "The values leave out spin–orbit coupling."], "caution": "Some of these results are doubtful; see the notes after them.", "structure": {"cell": {"a": 4.62, "c": 15.713}, "sites": [["La", "2b", "1/3", "2/3", 0], ["La", "2b", "1/3", "2/3", 0.2598], ["Pd", "2a", 0, 0, 0.1252], ["Sb", "2a", 0, 0, 0.3805], ["Sb", "2b", "1/3", "2/3", 0.632]], "relaxed_in": "r²SCAN+rVV10", "starting_structure": "a calculated one, made by putting other elements into a structure from the Materials Project or the Crystallography Open Database and relaxing it with the learned potential PET-OMat", "slab": {"atoms": 30, "thickness_A": 12.0, "surface_cell": {"a": 4.62, "b": 15.71, "gamma": 90.0}}}, "values": {"surface_energy_J_per_m2": 1.21, "work_function_eV": null, "tensile_surface_stress_averaged_over_directions_N_per_m": -0.1, "outer_atoms_move_out_from_slab_middle_A": {"La": -0.27}}, "ground_state": {"method": "r²SCAN+rVV10", "program": "dft", "energy_above_hull_meV_per_atom": 1, "magnetic_order": "none"}, "notes_on_the_results": {"notes": ["The crystal has next to no gap, but the slab has one of 0.41 eV, and its Fermi level is taken at the middle of that. So its levels are unreliable, and aren't given as values.", "Relaxing forms new Pd–Sb bonds of 2.89 Å in place of severed ones.", "Another cut of this face gives 1.11 J/m².", "The remaining notes are on the crystal's structure and ground state.", "The ground state's bands, in r²SCAN+rVV10, touch or overlap only slightly, and that functional can close a real gap."]}, "run_times": {"this_property": ["The learned potential PET-OMat, first guess at the structure, which DFT may not use (10 atoms): 7 s on 4 vCPUs (Intel Xeon).", "The learned potential PET-OMat, screening and relaxations of candidate slabs, 3 runs (at most 112 atoms): from 25 s (1 face) to 5.9 min (14 faces) on 16 vCPUs (AMD EPYC), summing to 7.2 min.", "r²SCAN+rVV10 relaxation in a fixed cell, 5 runs (cell with vacuum): from 1.9 min (30 atoms, 24 k-points, 6 steps) to 8.8 min (70 atoms, 10 k-points, 5 steps) on 16 vCPUs (Intel Xeon), summing to 17 min.", "r²SCAN+rVV10 single point, 8 runs: from 69 s (20 atoms, 84 k-points, cell with vacuum) to 3.6 min (70 atoms, 21 k-points, cell with vacuum) on 16 vCPUs (Intel Xeon), summing to 18 min.", "r²SCAN+rVV10 single point with band energies, 2 runs (cell with vacuum): 4.0 min (30 atoms, 48 k-points, bands at 18 k-points) and 7.5 min (70 atoms, 21 k-points, bands at 10 k-points) on 16 vCPUs (Intel Xeon).", "Together these used 14 vCPU-hours.", "These runs were for 5 cuts of its faces together."]}}